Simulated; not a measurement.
{"formula": "Tl2WBr4Cl2", "space_group": "C2/m", "property": "altermagnetism and spin splitting", "method": {"name": "r²SCAN+U+rVV10 (U = 3 eV on W)", "program": "dft", "known_error": "Its classing of a given order agreed with a second analysis for all 137 antiferromagnets in our tests, so it is as sure as the calculated order and structure."}, "notes": ["The values leave out spin–orbit coupling.", "The remaining notes are on the crystal's structure and ground state.", "The magnetic orders were compared without spin–orbit coupling, which is strong on W, and can change which is lowest.", "r²SCAN+U+rVV10 can choose the wrong magnetic order, or give one to a crystal that really has none.", "With a U, an order of the d orbitals can distort a crystal far more than it really does."], "caution": "The crystal's structure or ground state is in some doubt; see the notes after the results.", "structure": {"cell": {"a": 10.077, "b": 10.883, "c": 6.912, "beta": 136.54}, "sites": [["Tl", "4h", 0, 0.2631, 0.5], ["W", "2a", 0, 0, 0], ["Br", "4g", 0, 0.2382, 0], ["Br", "4i", 0.2021, 0, 0.9082], ["Cl", "4i", 0.2859, 0, 0.4904]], "relaxed_in": "r²SCAN+U+rVV10 (U = 3 eV on W)", "starting_structure": "a calculated one from the Alexandria database"}, "values": {"is_altermagnet": false, "largest_spin_moment_within_a_sphere_μB": 1.25}, "ground_state": {"method": "r²SCAN+U+rVV10", "program": "dft", "energy_above_hull_meV_per_atom": 0, "magnetic_order": "antiferromagnetic"}, "notes_on_the_results": {"notes": ["In the calculated order, spins are parallel out to 6.94 Å, and opposed in all of the W–W pairs at 7.23 Å and in all at 7.42 Å. The real crystal's pattern can be another.", "It isn't an altermagnet, since a translation takes one spin's atoms to the other's, which makes the two spins' bands the same at every k-point. None of the orders that were searched is one.", "The remaining notes are on the crystal's structure and ground state.", "The gap in r²SCAN+U+rVV10 may be too narrow, but a U on Mo or W can also open a gap in a crystal that is really a metal."]}}